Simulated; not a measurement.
{"formula": "HfRh3Zn2", "space_group": "P-3m1", "property": "plasma frequency and Fermi velocity", "method": {"name": "r²SCAN", "program": "The DFT code and BoltzTraP2 26.3.1", "known_error": "In our tests on 28 metals, its plasma frequencies missed the measured ones by 13% in the median and were mostly too high, most of all in the magnets Fe and FeSn, at 1.7 and 2.6 times the measured."}, "notes": ["BoltzTraP2 interpolated the bands from 238 irreducible k-points. The sums over the Fermi surface are at 300 K, without spin–orbit coupling. The plasma frequency is Drude's, unscreened. All electrons are taken to have one mean free path λ, which isn't calculated. Correlations that make electrons heavier are left out."], "structure": {"cell": {"a": 4.357, "c": 5.284}, "sites": [["Hf", "1a", 0, 0, 0], ["Rh", "1b", 0, 0, 0.5], ["Rh", "2d", "1/3", "2/3", 0.1804], ["Zn", "2d", "1/3", "2/3", 0.6691]], "relaxed_in": "r²SCAN", "starting_structure": "a calculated one from the Alexandria database"}, "values": {"plasma_frequency_eV": 4.07, "rms_fermi_velocity_1e5_m_per_s": 5.62, "resistivity_times_mean_free_path_1e-16_ohm_m2": 18.1, "lowest_plasma_frequency_eV": 3.55, "highest_plasma_frequency_eV": 4.31, "resistivity_times_mean_free_path_along_best_axis_1e-16_ohm_m2": 16.4, "resistivity_times_mean_free_path_along_worst_axis_1e-16_ohm_m2": 23.0}, "ground_state": {"method": "r²SCAN", "program": "dft", "energy_above_hull_meV_per_atom": 4, "magnetic_order": "none"}, "notes_on_the_results": {"notes": ["The plasma frequency is 4.31 eV in the ab plane and 3.55 along c, with a root mean square of 4.07. On their own k-mesh, these sums have 0.29 states per eV and atom at the Fermi level.", "The resistivity times λ is 16.4 × 10⁻¹⁶ Ω m² in the ab plane and 23.0 along c, with a harmonic mean of 18.1."]}, "run_times": {"this_property": ["r²SCAN single point with band energies, 3 runs (6 atoms, 486 k-points): from 11 s (bands at 101 k-points) to 20 s (bands at 320 k-points) on 4 vCPUs (AMD EPYC), summing to 48 s.", "BoltzTraP2, band interpolation and Boltzmann transport, 2 runs (6 atoms, 4 bands): 7 s (101 irreducible k-points) and 7 s (238 irreducible k-points) on 4 vCPUs (AMD EPYC).", "Together these used 4.1 vCPU-minutes."]}}